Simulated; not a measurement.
{"formula": "BaTi6O13", "space_group": "P-1", "property": "dielectric response", "method": {"name": "r²SCAN perturbation theory, at 0 K", "program": "dft", "known_error": "In our tests against measurements, in r²SCAN, electronic permittivities over 5, in transition metals' compounds, were typically 16% too high (12 crystals), and static ones over 40 were from 6 to 130% too high, the largest worst (8, mostly measured at room temperature)."}, "notes": ["The indices and the reflectance, at normal incidence, hold well below the gap and above the vibrations, and the polarisability is by Clausius and Mossotti's relation. A single permittivity is a mean over directions, and the single index and the reflectance follow from the mean electronic permittivity. The principal indices are listed lowest first, and the birefringence is their spread.", "Tensors have x along a and y in the plane of a and b, and a Born tensor is that of the atom at its site's listed position, with a row for each direction of the field. An element's sites are numbered in the structure's order.", "The listed frequencies are harmonic, at Γ and transverse, with each degenerate set given once. Stability away from Γ wasn't calculated.", "The remaining notes are on the crystal's structure and ground state.", "In a wide-gap oxide of Ti, V, Nb, Ta, Mo or W, the gap in r²SCAN is typically 0 to 15% below the measured edge of absorption, by our tests."], "structure": {"cell": {"a": 7.481, "b": 7.538, "c": 9.893, "alpha": 72.44, "beta": 74.54, "gamma": 60.99}, "sites": [["Ba", "2i", 0.1756, 0.0313, 0.1307], ["Ti", "2i", 0.092, 0.1554, 0.503], ["Ti", "2i", 0.1812, 0.3716, 0.7517], ["Ti", "2i", 0.255, 0.5079, 0.2793], ["Ti", "2i", 0.2907, 0.5411, 0.981], ["Ti", "2i", 0.3691, 0.7247, 0.5029], ["Ti", "2i", 0.4218, 0.9165, 0.7682], ["O", "2i", 0.0472, 0.4147, 0.3743], ["O", "2i", 0.0628, 0.6754, 0.1405], ["O", "2i", 0.1017, 0.8739, 0.5995], ["O", "2i", 0.1301, 0.5421, 0.8721], ["O", "2i", 0.1909, 0.7116, 0.3767], ["O", "2i", 0.2236, 0.1513, 0.6397], ["O", "2i", 0.2406, 0.8288, 0.8905], ["O", "2i", 0.3317, 0.9899, 0.3875], ["O", "2i", 0.3442, 0.2924, 0.1395], ["O", "2i", 0.3734, 0.1309, 0.853], ["O", "2i", 0.3817, 0.4457, 0.6092], ["O", "2i", 0.4446, 0.5827, 0.117], ["O", "2i", 0.4827, 0.2763, 0.3665]], "relaxed_in": "r²SCAN", "starting_structure": "a measured one from the Crystallography Open Database"}, "values": {"static_permittivity": 46.1, "electronic_permittivity": 5.63, "ionic_permittivity": 40.5, "refractive_index": 2.37, "principal_refractive_indices": [2.337, 2.354, 2.423], "birefringence": 0.085, "reflectance_below_the_gap": 0.166, "electronic_polarisability_Å3_per_formula_unit": 33.3, "static_permittivity_tensor": [[45.2, -5.1, 2.0], [-5.1, 57.7, -5.6], [2.0, -5.6, 35.5]], "electronic_permittivity_tensor": [[5.57, -0.09, 0.04], [-0.09, 5.82, -0.09], [0.04, -0.09, 5.49]], "born_charges_e": [{"site": "Ba", "mean": 3.0, "tensor": [[2.89, -0.07, 0.01], [-0.04, 2.96, 0], [-0.02, 0.07, 3.14]]}, {"site": "Ti1", "mean": 5.55, "tensor": [[5.36, 0.36, 0.5], [-0.56, 6.42, -0.01], [0.34, -0.11, 4.87]]}, {"site": "Ti2", "mean": 6.08, "tensor": [[6.45, 1.48, -0.12], [-1.2, 6.25, 0.03], [-0.5, 0.87, 5.53]]}, {"site": "Ti3", "mean": 5.48, "tensor": [[5.66, -0.79, -0.15], [0.21, 5.12, 0.38], [-0.4, 0.17, 5.65]]}, {"site": "Ti4", "mean": 5.66, "tensor": [[5.77, -0.73, 0.11], [0.56, 4.54, -0.35], [0.12, -0.49, 6.68]]}, {"site": "Ti5", "mean": 5.78, "tensor": [[5.87, -0.61, 0.19], [-0.33, 6.88, -0.11], [1.08, 0.09, 4.59]]}, {"site": "Ti6", "mean": 5.38, "tensor": [[4.64, -0.5, -0.1], [0.52, 6.62, -0.52], [-0.26, -1.26, 4.87]]}, {"site": "O1", "mean": -2.96, "tensor": [[-3.1, -0.22, 0.59], [-0.02, -3.01, 1.82], [0.81, 1.81, -2.78]]}, {"site": "O2", "mean": -2.97, "tensor": [[-3.79, 0.71, 0.62], [0.93, -1.88, -0.19], [0.59, -0.19, -3.25]]}, {"site": "O3", "mean": -2.73, "tensor": [[-3.29, 0.26, 0.15], [0.41, -3.3, -0.16], [0.05, -0.25, -1.6]]}, {"site": "O4", "mean": -3.0, "tensor": [[-3.48, -1.34, -2.11], [-0.93, -2.53, -1.38], [-1.75, -1.32, -3.0]]}, {"site": "O5", "mean": -2.91, "tensor": [[-2.59, -0.11, -0.3], [-0.19, -3.53, -1.53], [-0.51, -1.52, -2.61]]}, {"site": "O6", "mean": -2.88, "tensor": [[-2.78, -0.13, -1.76], [0.01, -2.74, -0.05], [-1.9, -0.05, -3.11]]}, {"site": "O7", "mean": -2.57, "tensor": [[-2.39, -0.48, 1.06], [-0.99, -2.69, 1.19], [1.32, 1.13, -2.64]]}, {"site": "O8", "mean": -2.71, "tensor": [[-2.08, 0.11, 0.88], [0.18, -3.68, 0.26], [0.7, 0.14, -2.37]]}, {"site": "O9", "mean": -2.79, "tensor": [[-2.07, 0.64, -0.54], [0.47, -3.21, 0.88], [-0.61, 1.24, -3.1]]}, {"site": "O10", "mean": -2.72, "tensor": [[-1.74, -0.03, -0.41], [0.25, -4.54, 0.17], [-0.3, 0.35, -1.89]]}, {"site": "O11", "mean": -3.11, "tensor": [[-3.0, 0.06, 1.8], [0.05, -3.35, 0.07], [1.69, -0.03, -2.97]]}, {"site": "O12", "mean": -2.7, "tensor": [[-3.28, 0.8, 1.24], [0.26, -1.63, -0.31], [1.3, -0.57, -3.18]]}, {"site": "O13", "mean": -2.86, "tensor": [[-3.05, 0.58, -1.64], [0.41, -2.7, -0.2], [-1.75, -0.11, -2.84]]}], "infrared_active_frequencies_cm-1": [78, 81, 101, 112, 140, 155, 159, 173, 185, 194, 206, 216, 224, 229, 246, 262, 267, 270, 278, 281, 292, 312, 318, 319, 333, 334, 341, 348, 359, 378, 379, 389, 397, 403, 424, 429, 441, 443, 469, 477, 485, 492, 498, 521, 525, 536, 563, 568, 581, 588, 607, 694, 710, 728, 754, 756, 848], "permittivity_that_each_adds": [0.87, 0.6, 0.74, 0.67, 4.21, 0.73, 2.09, 1.78, 0.58, 2.95, 2.32, 3.6, 2.32, 2.99, 2.35, 1.31, 0.75, 1.01, 0.84, 0.28, 0.1, 0.17, 0.17, 0.6, 0.37, 0.29, 1.26, 0.48, 0.31, 0.15, 0.13, 0.36, 0.21, 0.25, 0.04, 0.22, 0.21, 0.33, 0.07, 0.44, 0.05, 0.27, 0.05, 0.09, 0.23, 0.05, 0.04, 0.02, 0.04, 0.13, 0.11, 0.04, 0.11, 0.01, 0.07, 0.03, 0.01], "other_optical_frequencies_cm-1": [75, 79, 86, 115, 116, 130, 140, 146, 176, 180, 199, 206, 217, 221, 224, 228, 251, 258, 261, 277, 280, 289, 291, 298, 311, 317, 323, 344, 348, 359, 368, 382, 399, 406, 413, 426, 430, 439, 450, 456, 462, 474, 489, 491, 497, 512, 520, 530, 538, 549, 570, 585, 608, 613, 626, 720, 737, 766, 796, 829], "highest_polar_longitudinal_frequency_cm-1": 864}, "ground_state": {"method": "r²SCAN", "program": "dft", "energy_above_hull_meV_per_atom": 1, "magnetic_order": "none"}, "notes_on_the_results": {"notes": ["Of the 40.5 that the ions add to the mean permittivity, 4.21 comes from the vibration at 140 cm⁻¹ (kinetic energy 75% Ti and 21% O) and 3.60 from that at 216 cm⁻¹ (57% Ti and 43% O). The lowest vibration that adds 0.1 or more is at 78 cm⁻¹ (69% Ba, 20% Ti and 11% O), and adds 0.87. The polar vibrations' mean frequency, weighted by what each adds and taken over inverse squares, is 182 cm⁻¹.", "The lowest optical vibration's kinetic energy is 95% Ba, and the highest one's 86% O and 14% Ti.", "The structure's symmetry forbids piezoelectricity."]}, "run_times": {"this_property": ["r²SCAN DFPT Γ-point phonons, permittivity and Born charges with their ground state (40 atoms, 3×3×3 k-mesh, 4×4×4 k-mesh for the field's response in a reduced basis): 67 min on 16 vCPUs (AMD EPYC)."]}}